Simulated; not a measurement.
{"case": "Tl in place of Ge or Si at the interface of Si₀.₇₅Ge₀.₂₅ on Si(001)", "method": "The results below are calculated by density functional theory, and not measured. Each follows the name of its functional. The learned potential PET-MAD relaxed 172 starting structures. From its lowest and displacements of the best, r²SCAN in our DFT code (PAW, 500 eV, Gaussian smearing of 0.1 eV) relaxed 23 to 0.02 eV/Å on a shifted 3×3 k-mesh, and gave the listed sites' values on 7×7. The cell keeps the clean superlattice's size. HSE06, also in our DFT code, ran on the whole cell at r²SCAN's structures. Its value is its difference from r²SCAN on 3×3, added to r²SCAN's. Taking that on 2×2 instead moves the energies and shifts that are given by up to 0.02 eV. Band edges are the bulk crystal's in the same functional, placed in the cell by the potential at its atoms. For the lower density, only each region's lowest site, and any undistorted rival of a distorted one, were relaxed again by r²SCAN in a wider cell, with spin where they had it and values on 4×4. The meshes leave a change of under about 0.03 eV between the densities unresolved. A site has spin only where a moment is given. Nothing has spin–orbit coupling.", "check_against_measurements": "Eight partition energies, of B, P and As between Si or Ge and SiGe and of Be and Zn at junctions on GaAs and InP, were compared with values worked out from measured concentrations, after scaling to the measured alloy where that differed. r²SCAN had the preferred side right in all eight and missed them by 0.05 eV (root mean square), and HSE06 by 0.07 eV, against 0.12 eV for guessing no preference. Arsenic was tested only against Ge, and the values on Si are means over two ordered alloys, of which that with 25% Ge gave P no preference. No measurement tested the segregation energies to the interface itself, the shifts, the offsets, any interstitial, any other dopant or host, or any other sort of junction.", "numerical_checks": "In 13 cases at such junctions, r²SCAN single points in VASP came within 0.02 eV of our DFT code's for one segregation energy each and any shift, and a finer k-mesh moved those by up to 0.02 eV. A longer search found no lower site for that energy. In eight more, with Li, Na, Cu, Br, Tl, Pb, Sc and Cd, r²SCAN in VASP came within 0.03 eV.", "limits": "This is one ordered interface at 0 K, with one dopant atom in each cell. It has no steps, dislocations, vacancies, clusters or second phases, which can dominate a real sample, and nothing tests whether so much of the dopant would dissolve.", "interface": "Calculated figures here are r²SCAN's, unless another method is named. The cell is a coherent (001) superlattice of 27 Å of Si and 28 Å of Si₀.₇₅Ge₀.₂₅, in the diamond structure, at r²SCAN's lattice constant of Si (a = 5.444 Å). The Si₀.₇₅Ge₀.₂₅ is compressed by 0.9% in the plane. The Si₀.₇₅Ge₀.₂₅ is an ordered stand-in for the random alloy, in which every atom has one Ge and three Si neighbours. Its planes come in pairs, alternately of pure Si and half Ge, and it ends at both faces in one plane of pure Si. The atoms and the period were relaxed in r²SCAN from the ideal lattice's sites. No intermixed or stepped interface was tried, and there are no dislocations.", "definitions": "The segregation energy is that of the cell with Tl on the lowest site found at the interface, less that with it on the lowest found in one side's interior, both in place of Ge or Si. It is negative where the dopant prefers the interface, which reaches from about 3.6 Å under the boundary to 2.8 Å over it. The boundary is the height at which Si, below, meets Si₀.₇₅Ge₀.₂₅. The energies in sites count from that lowest site at the interface. Every cell is neutral and has one dopant, so in an interior too the dopants form a sheet. Its carriers can pass to the other side, 1 to 2 nm away, so that reference isn't a bulk crystal's at a set Fermi level. The shift is the rise that the dopant gives to the bands of Si₀.₇₅Ge₀.₂₅ against those of Si, from the electrostatic potential at each side's deep atoms, followed along its slope to the boundary. Only one of the cell's two interfaces is doped. An offset is the edge of Si₀.₇₅Ge₀.₂₅ less that of Si. Tl was also tried as an interstitial, with DFT only where the potential put that near the lowest. Sites that replace different atoms are compared at the chemical potentials that the crystals Si and Si₃Ge set.", "warnings": ["The alloy is one ordered arrangement. In r²SCAN two such alloys on Si departed from a steady trend with Ge by about 0.1 eV in the conduction offset and 0.06 eV in donors' energies, so smaller values needn't have a random alloy's sign."], "dopant_density_in_1e14_per_cm2": 1.69, "segregation_energy_eV": {"from the interior of Si": {"r2SCAN": -0.12, "HSE06": -0.18}, "from the interior of Si₀.₇₅Ge₀.₂₅": {"r2SCAN": 0.05, "HSE06": 0.04}}, "band_offset_shift_eV": {"r2SCAN": null, "HSE06": null}, "lowest_site_at_the_interface": {"relaxed_in": "r2SCAN", "place": "the second atomic layer of Si₀.₇₅Ge₀.₂₅", "sort": "in place of Si", "height_over_the_boundary_A": 2.0, "neighbours": "3 Si at 2.52 to 2.57 Å and 1 Ge at 2.64 Å", "replaces_atom": 87}, "partition_energy_eV": {"inside Si₀.₇₅Ge₀.₂₅ less inside Si": {"r2SCAN": -0.17, "HSE06": -0.22}}, "band_offsets_eV": {"r2SCAN": {"clean": {"valence": 0.17, "conduction": -0.06}}, "HSE06": {"clean": {"valence": 0.2, "conduction": -0.05}}}, "at_a_lower_density_in_r2SCAN": {"dopant_density_in_1e14_per_cm2": 0.84, "segregation_energy_eV": {"from the interior of Si": -0.1, "from the interior of Si₀.₇₅Ge₀.₂₅": 0.06}, "band_offset_shift_eV": null, "neighbours_at_the_interface": "3 Si at 2.53 to 2.55 Å and 1 Ge at 2.61 Å"}, "sites": [{"relaxed_in": "r2SCAN", "place": "the interior of Si", "sort": "in place of Si", "height_over_the_boundary_A": -14.3, "neighbours": "4 Si at 2.55 to 2.56 Å", "replaces_atom": 37, "counts_as_the_interface": false, "energy_eV": {"r2SCAN": 0.12, "HSE06": 0.18}}, {"relaxed_in": "r2SCAN", "place": "the sixth atomic layer of Si", "sort": "in place of Si", "height_over_the_boundary_A": -7.5, "neighbours": "4 Si at 2.55 Å", "replaces_atom": 57, "counts_as_the_interface": false, "energy_eV": {"r2SCAN": 0.12}}, {"relaxed_in": "r2SCAN", "place": "the third atomic layer of Si", "sort": "in place of Si", "height_over_the_boundary_A": -3.4, "neighbours": "4 Si at 2.55 to 2.56 Å", "replaces_atom": 71, "counts_as_the_interface": true, "energy_eV": {"r2SCAN": 0.08}, "band_offset_shift_eV": {"r2SCAN": null}}, {"relaxed_in": "r2SCAN", "place": "the second atomic layer of Si", "sort": "in place of Si", "height_over_the_boundary_A": -2.0, "neighbours": "4 Si at 2.54 to 2.57 Å", "replaces_atom": 75, "counts_as_the_interface": true, "energy_eV": {"r2SCAN": 0.07}, "band_offset_shift_eV": {"r2SCAN": null}}, {"relaxed_in": "r2SCAN", "place": "the first atomic layer of Si", "sort": "in place of Si", "height_over_the_boundary_A": -0.7, "neighbours": "4 Si at 2.54 to 2.56 Å", "replaces_atom": 77, "counts_as_the_interface": true, "energy_eV": {"r2SCAN": 0.1}, "band_offset_shift_eV": {"r2SCAN": null}}, {"relaxed_in": "r2SCAN", "place": "the first atomic layer of Si₀.₇₅Ge₀.₂₅", "sort": "in place of Si", "height_over_the_boundary_A": 0.6, "neighbours": "3 Si at 2.52 to 2.57 Å and 1 Ge at 2.65 Å", "replaces_atom": 81, "counts_as_the_interface": true, "energy_eV": {"r2SCAN": 0.04, "HSE06": 0.05}, "band_offset_shift_eV": {"r2SCAN": null, "HSE06": null}}, {"relaxed_in": "r2SCAN", "place": "the second atomic layer of Si₀.₇₅Ge₀.₂₅", "sort": "in place of Ge", "height_over_the_boundary_A": 2.0, "neighbours": "3 Si at 2.52 to 2.57 Å and 1 Ge at 2.65 Å", "replaces_atom": 85, "counts_as_the_interface": true, "energy_eV": {"r2SCAN": 0.05}, "band_offset_shift_eV": {"r2SCAN": null}}, {"relaxed_in": "r2SCAN", "place": "the second atomic layer of Si₀.₇₅Ge₀.₂₅", "sort": "in place of Si", "height_over_the_boundary_A": 2.0, "neighbours": "3 Si at 2.52 to 2.57 Å and 1 Ge at 2.64 Å", "replaces_atom": 87, "counts_as_the_interface": true, "energy_eV": {"r2SCAN": 0.0, "HSE06": 0.0}, "band_offset_shift_eV": {"r2SCAN": null, "HSE06": null}}, {"relaxed_in": "r2SCAN", "place": "the interior of Si₀.₇₅Ge₀.₂₅", "sort": "in place of Si", "height_over_the_boundary_A": 11.7, "neighbours": "3 Si at 2.52 to 2.56 Å and 1 Ge at 2.63 Å", "replaces_atom": 113, "counts_as_the_interface": false, "energy_eV": {"r2SCAN": 0.02}}, {"relaxed_in": "r2SCAN", "place": "the interior of Si₀.₇₅Ge₀.₂₅", "sort": "in place of Si", "height_over_the_boundary_A": 13.1, "neighbours": "3 Si at 2.53 to 2.57 Å and 1 Ge at 2.64 Å", "replaces_atom": 119, "counts_as_the_interface": false, "energy_eV": {"r2SCAN": -0.05, "HSE06": -0.04}}], "change_in_an_electrons_potential_energy": {"about": "In r²SCAN, with the dopant on that lowest site: the median over the other atoms in slices of 4 Å, against the deep atoms of Si.", "height_over_the_boundary_A": [-26, -22, -18, -14, -10, -6, -2, 2, 6, 10, 15, 18, 21, 26], "eV": [-0.01, -0.01, 0.0, 0.0, 0.0, 0.01, 0.01, -0.06, -0.01, -0.01, -0.01, -0.02, -0.01, -0.01]}, "why_null": ["For r²SCAN's shift, HSE06's shift, the lower density's shift and a shift in sites: the doped cell has a partly filled band or bent bands, so that the shift depends on where it's read."], "structures": {"about": "Cartesian positions in Å, both relaxed in r²SCAN. The doped one has the lowest site at the interface, and began from PET-MAD's relaxed structure. Atoms count from 1.", "cell": [[7.6995, 0.0, 0.0], [0.0, 7.6995, 0.0], [0.0, 0.0, 54.8742]], "boundary_z": 27.24, "clean": ["Si 3.846 1.933 0.700", "Si -0.004 5.783 0.701", "Si 3.846 5.768 0.700", "Si -0.004 1.918 0.701", "Si 0.004 0.001 2.069", "Si 3.854 3.850 2.068", "Si 3.840 0.001 2.056", "Si -0.010 3.850 2.056", "Si 1.925 0.001 3.429", "Si 5.775 3.850 3.429", "Si 5.769 0.001 3.417", "Si 1.920 3.850 3.417", "Si 1.923 1.928 4.784", "Si 5.772 5.778 4.784", "Si 1.923 5.772 4.784", "Si 5.773 1.923 4.784", "Si 3.848 1.926 6.145", "Si -0.002 5.776 6.145", "Si 3.848 5.774 6.145", "Si -0.002 1.924 6.145", "Si -0.001 0.000 7.507", "Si 3.849 3.850 7.507", "Si 3.847 0.000 7.505", "Si -0.003 3.850 7.505", "Si 1.924 0.000 8.868", "Si 5.773 3.850 8.868", "Si 5.773 0.000 8.866", "Si 1.923 3.850 8.866", "Si 1.923 1.925 10.228", "Si 5.774 5.775 10.228", "Si 1.924 5.774 10.228", "Si 5.773 1.925 10.228", "Si 3.849 1.925 11.589", "Si -0.001 5.775 11.589", "Si 3.849 5.774 11.589", "Si -0.001 1.925 11.589", "Si -0.001 0.000 12.950", "Si 3.849 3.850 12.950", "Si 3.849 0.000 12.950", "Si -0.001 3.850 12.950", "Si 1.924 0.000 14.311", "Si 5.774 3.850 14.311", "Si 5.774 0.000 14.311", "Si 1.924 3.850 14.311", "Si 1.925 1.925 15.672", "Si 5.774 5.775 15.672", "Si 1.924 5.775 15.672", "Si 5.774 1.925 15.671", "Si 3.850 1.925 17.033", "Si 0.000 5.774 17.033", "Si 3.849 5.775 17.033", "Si 0.000 1.926 17.032", "Si 0.000 0.000 18.393", "Si 3.849 3.850 18.392", "Si 3.850 0.000 18.395", "Si 0.001 3.850 18.394", "Si 1.924 0.001 19.754", "Si 5.774 3.850 19.753", "Si 5.776 0.000 19.755", "Si 1.926 3.850 19.755", "Si 1.926 1.924 21.116", "Si 5.776 5.774 21.115", "Si 1.926 5.776 21.115", "Si 5.775 1.927 21.115", "Si 3.851 1.923 22.476", "Si 0.001 5.772 22.476", "Si 3.851 5.778 22.476", "Si 0.001 1.928 22.476", "Si -0.001 0.001 23.831", "Si 3.849 3.851 23.831", "Si 3.854 0.001 23.844", "Si 0.005 3.851 23.844", "Si 1.919 0.001 25.192", "Si 5.769 3.850 25.192", "Si 5.784 0.001 25.205", "Si 1.934 3.850 25.205", "Si 1.928 1.918 26.560", "Si 5.777 5.768 26.560", "Si 1.928 5.782 26.560", "Si 5.777 1.933 26.560", "Si 3.853 1.898 27.918", "Si 0.003 5.748 27.918", "Si 3.853 5.802 27.918", "Si 0.003 1.952 27.918", "Ge -0.027 0.001 29.292", "Ge 3.822 3.850 29.292", "Si 3.879 0.001 29.307", "Si 0.029 3.850 29.307", "Ge 1.944 0.000 30.704", "Ge 5.794 3.849 30.704", "Si 5.760 0.000 30.717", "Si 1.910 3.850 30.717", "Si 1.927 1.941 32.093", "Si 5.776 5.791 32.093", "Si 1.927 5.758 32.093", "Si 5.776 1.908 32.093", "Si 3.851 1.904 33.449", "Si 0.002 5.754 33.448", "Si 3.851 5.795 33.448", "Si 0.002 1.945 33.448", "Ge -0.022 0.000 34.829", "Ge 3.828 3.850 34.829", "Si 3.871 0.000 34.832", "Si 0.022 3.849 34.832", "Ge 1.947 -0.001 36.241", "Ge 5.796 3.849 36.241", "Si 5.756 -0.001 36.242", "Si 1.907 3.849 36.242", "Si 1.925 1.943 37.624", "Si 5.775 5.793 37.624", "Si 1.925 5.755 37.624", "Si 5.775 1.905 37.624", "Si 3.850 1.905 38.979", "Si 0.000 5.754 38.980", "Si 3.850 5.794 38.980", "Si 0.000 1.944 38.980", "Ge -0.022 0.000 40.361", "Ge 3.828 3.849 40.361", "Si 3.869 0.000 40.362", "Si 0.018 3.849 40.363", "Ge 1.946 0.000 41.774", "Ge 5.795 3.850 41.773", "Si 5.754 -0.001 41.772", "Si 1.904 3.850 41.772", "Si 1.923 1.944 43.155", "Si 5.773 5.794 43.155", "Si 1.923 5.755 43.155", "Si 5.773 1.905 43.155", "Si 3.848 1.905 44.511", "Si -0.002 5.756 44.510", "Si 3.848 5.793 44.510", "Si -0.002 1.943 44.511", "Ge -0.023 -0.001 45.893", "Ge 3.827 3.850 45.893", "Si 3.866 -0.001 45.892", "Si 0.017 3.850 45.892", "Ge 1.945 0.000 47.306", "Ge 5.795 3.850 47.306", "Si 5.752 0.000 47.302", "Si 1.901 3.849 47.302", "Si 1.922 1.945 48.687", "Si 5.772 5.795 48.686", "Si 1.922 5.754 48.686", "Si 5.772 1.904 48.686", "Si 3.847 1.909 50.042", "Si -0.003 5.758 50.042", "Si 3.847 5.791 50.042", "Si -0.003 1.941 50.041", "Ge -0.020 0.000 51.430", "Ge 3.830 3.850 51.430", "Si 3.864 0.000 51.417", "Si 0.014 3.850 51.418", "Ge 1.952 0.001 52.843", "Ge 5.801 3.850 52.842", "Si 5.745 0.000 52.828", "Si 1.895 3.850 52.828", "Si 1.921 1.952 54.216", "Si 5.771 5.802 54.217", "Si 1.921 5.748 54.217", "Si 5.771 1.899 54.217"], "doped": ["Si 3.860 1.939 0.687", "Si 0.010 5.789 0.687", "Si 3.860 5.774 0.687", "Si 0.010 1.925 0.687", "Si 0.018 0.007 2.051", "Si 3.867 3.857 2.051", "Si 3.853 0.007 2.038", "Si 0.003 3.857 2.038", "Si 1.938 0.007 3.408", "Si 5.788 3.857 3.408", "Si 5.782 0.007 3.395", "Si 1.932 3.857 3.395", "Si 1.935 1.935 4.758", "Si 5.785 5.784 4.758", "Si 1.935 5.779 4.758", "Si 5.785 1.929 4.758", "Si 3.860 1.933 6.115", "Si 0.010 5.783 6.115", "Si 3.860 5.780 6.115", "Si 0.010 1.931 6.115", "Si 0.011 0.007 7.473", "Si 3.860 3.857 7.473", "Si 3.858 0.007 7.470", "Si 0.008 3.857 7.471", "Si 1.935 0.007 8.829", "Si 5.784 3.857 8.830", "Si 5.783 0.007 8.827", "Si 1.934 3.857 8.828", "Si 1.934 1.932 10.186", "Si 5.783 5.782 10.186", "Si 1.934 5.782 10.186", "Si 5.783 1.931 10.186", "Si 3.859 1.931 11.543", "Si 0.009 5.782 11.542", "Si 3.859 5.782 11.543", "Si 0.009 1.931 11.542", "Si 0.009 0.007 12.900", "Si 3.859 3.857 12.900", "Si 3.858 0.007 12.902", "Si 0.009 3.857 12.896", "Si 1.933 0.007 14.258", "Si 5.785 3.856 14.254", "Si 5.784 0.007 14.258", "Si 1.932 3.856 14.254", "Si 1.931 1.933 15.613", "Si 5.785 5.779 15.613", "Si 1.931 5.779 15.613", "Si 5.785 1.934 15.613", "Si 3.858 1.935 16.966", "Si 0.008 5.779 16.974", "Si 3.858 5.777 16.966", "Si 0.008 1.933 16.974", "Si 0.007 0.007 18.328", "Si 3.857 3.856 18.330", "Si 3.858 0.007 18.314", "Si 0.008 3.856 18.336", "Si 1.940 0.006 19.674", "Si 5.779 3.856 19.691", "Si 5.775 0.007 19.676", "Si 1.936 3.856 19.693", "Si 1.940 1.922 21.040", "Si 5.774 5.789 21.040", "Si 1.940 5.791 21.040", "Si 5.774 1.924 21.040", "Si 3.857 1.925 22.412", "Si 0.007 5.799 22.380", "Si 3.857 5.787 22.412", "Si 0.007 1.913 22.380", "Si 0.003 0.006 23.768", "Si 3.854 3.856 23.763", "Si 3.860 0.006 23.788", "Si 0.010 3.856 23.692", "Si 1.922 0.006 25.137", "Si 5.819 3.856 25.067", "Si 5.790 0.006 25.152", "Si 1.894 3.856 25.079", "Si 1.906 1.957 26.467", "Si 5.802 5.739 26.470", "Si 1.906 5.755 26.467", "Si 5.802 1.973 26.470", "Si 3.851 2.036 27.752", "Si 0.007 5.742 27.879", "Si 3.852 5.677 27.752", "Si 0.006 1.970 27.879", "Ge -0.016 0.006 29.255", "Ge 3.828 3.856 29.256", "Tl 3.940 0.006 29.244", "Si 0.037 3.856 29.288", "Ge 1.841 0.007 30.846", "Ge 5.802 3.856 30.687", "Si 5.914 0.007 30.885", "Si 1.921 3.856 30.701", "Si 1.916 1.982 32.142", "Si 5.832 5.757 32.151", "Si 1.916 5.731 32.142", "Si 5.832 1.956 32.151", "Si 3.872 1.915 33.470", "Si 0.026 5.711 33.540", "Si 3.872 5.798 33.470", "Si 0.026 2.002 33.540", "Ge -0.002 0.007 34.855", "Ge 3.848 3.856 34.862", "Si 3.890 0.007 34.852", "Si 0.047 3.857 34.957", "Ge 1.968 0.007 36.269", "Ge 5.795 3.857 36.306", "Si 5.774 0.007 36.269", "Si 1.951 3.857 36.313", "Si 1.955 1.940 37.668", "Si 5.787 5.810 37.665", "Si 1.955 5.773 37.668", "Si 5.787 1.903 37.665", "Si 3.872 1.902 39.026", "Si 0.020 5.765 39.009", "Si 3.872 5.811 39.026", "Si 0.020 1.948 39.009", "Ge -0.003 0.007 40.392", "Ge 3.848 3.857 40.390", "Si 3.890 0.007 40.411", "Si 0.038 3.857 40.386", "Ge 1.961 0.007 41.806", "Ge 5.816 3.857 41.798", "Si 5.779 0.007 41.807", "Si 1.923 3.857 41.796", "Si 1.941 1.954 43.179", "Si 5.794 5.798 43.180", "Si 1.941 5.760 43.179", "Si 5.794 1.915 43.180", "Si 3.867 1.914 44.529", "Si 0.018 5.761 44.533", "Si 3.867 5.799 44.529", "Si 0.018 1.953 44.533", "Ge -0.004 0.007 45.909", "Ge 3.845 3.857 45.909", "Si 3.885 0.007 45.906", "Si 0.035 3.857 45.912", "Ge 1.964 0.007 47.317", "Ge 5.812 3.857 47.319", "Si 5.769 0.007 47.313", "Si 1.921 3.857 47.316", "Si 1.940 1.952 48.694", "Si 5.788 5.803 48.694", "Si 1.940 5.762 48.694", "Si 5.788 1.911 48.694", "Si 3.864 1.915 50.046", "Si 0.014 5.766 50.045", "Si 3.864 5.798 50.046", "Si 0.014 1.948 50.045", "Ge -0.004 0.007 51.430", "Ge 3.845 3.857 51.430", "Si 3.879 0.007 51.417", "Si 0.029 3.857 51.416", "Ge 1.967 0.007 52.838", "Ge 5.817 3.857 52.837", "Si 5.761 0.007 52.823", "Si 1.911 3.857 52.822", "Si 1.935 1.959 54.207", "Si 5.785 5.808 54.207", "Si 1.935 5.755 54.207", "Si 5.785 1.905 54.207"]}, "run_times": ["r²SCAN relaxation in our DFT code, 38 runs (160 to 320 atoms): 84 to 356 s each on 16 vCPUs (AMD EPYC, Intel Xeon).", "search of the dopant's sites with the learned potential PET-MAD (160 atoms): 403 s on 16 vCPUs (AMD EPYC).", "r²SCAN single point in our DFT code, 32 runs (2 to 160 atoms): 4 to 364 s each on 16 vCPUs (AMD EPYC).", "r²SCAN single point in our DFT code (160 atoms): 1,112 s on 16 vCPUs (AMD EPYC).", "run in our DFT code that needed a larger machine, 10 runs (160 atoms): 286 to 510 s each on 32 vCPUs (AMD EPYC).", "r²SCAN single point in our DFT code, 11 runs (160 to 320 atoms): 284 to 892 s each on 60 vCPUs (Intel Xeon).", "run in our DFT code that needed a larger machine (160 atoms): 154 s on 16 vCPUs (AMD EPYC).", "HSE06 single point in our DFT code (160 atoms): 221 s on 60 vCPUs (Intel Xeon).", "HSE06 single point in our DFT code, 4 runs (160 atoms): 126 to 216 s each on 32 vCPUs (AMD EPYC).", "HSE06 single point in our DFT code, 5 runs (160 atoms): 95 to 162 s each on 16 vCPUs (AMD EPYC, Intel Xeon).", "r²SCAN single point in our DFT code, 3 runs (320 atoms): 255 to 283 s each on 32 vCPUs (AMD EPYC).", "r²SCAN band edges of a bulk crystal in our DFT code, 4 runs (2 to 8 atoms): 4 to 18 s each on 16 vCPUs (AMD EPYC).", "HSE06 band edges of a bulk crystal in our DFT code, 2 runs (2 to 8 atoms): 6 to 17 s each on 16 vCPUs (AMD EPYC)."]}